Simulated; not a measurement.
{"formula": "Rb2Li2PbO4", "space_group": "C2/m", "property": "effective masses", "method": {"name": "r²SCAN without spin–orbit coupling or phonons, as the bare bands' conductivity masses, averaged over each edge's carriers at 300 K", "program": "The DFT code and BoltzTraP2 26.3.1", "known_error": "We have no test on bands as narrow as its holes', whose masses depend strongly on the functional, and whose real carriers often hop as small polarons, while in our tests the electrons' masses of 12 semiconductors were 8% off HSE06's."}, "notes": ["A carrier's mass is the harmonic mean over directions.", "The distance to the next band is the least at one k-point, among the states within 0.1 eV of the edge.", "Coordinates of k are in the reciprocal axes of the conventional cell.", "The remaining notes are on the crystal's structure and ground state.", "The gap in r²SCAN is typically 20 to 30% too narrow, by our tests."], "caution": "Some of these results are doubtful; see the notes after them.", "structure": {"cell": {"a": 12.331, "b": 3.43, "c": 6.505, "beta": 109.21}, "sites": [["Rb", "4i", 0.1401, 0, 0.5613], ["Li", "4i", 0.3185, 0, 0.0113], ["Pb", "2a", 0, 0, 0], ["O", "4i", 0.1871, 0, 0.1289], ["O", "4i", 0.4796, 0, 0.2124]], "relaxed_in": "r²SCAN", "starting_structure": "a calculated one from the Alexandria database"}, "values": {"electron_mass_mₑ": 0.5, "electron_masses_by_direction_mₑ": {"along b": 0.43, "at 4° from a": 0.47, "at 4° from the normal to the ab plane": 0.62}, "electron_density_of_states_mass_mₑ": 0.49, "effective_density_of_conduction_states_at_300_K_per_cm3": 8.5e+18, "conduction_bottom_at": "Γ", "distance_to_the_next_conduction_band_eV": 3.64, "hole_mass_mₑ": 3.3, "hole_masses_by_direction_mₑ": {"at 4° from a": 1.8, "along b": 5.3, "at 4° from the normal to the ab plane": 5.5}, "hole_density_of_states_mass_mₑ": 3.4, "effective_density_of_valence_states_at_300_K_per_cm3": 1.5e+20, "valence_top_at": "zone-boundary point k = (1, 0, −0.5)", "distance_to_the_next_valence_band_eV": 0.11}, "ground_state": {"method": "r²SCAN", "program": "dft", "energy_above_hull_meV_per_atom": 0, "magnetic_order": "none"}, "notes_on_the_results": {"notes": ["HSE06 puts the valence top near k = (0.37, 0.33, 0.36), so the holes' masses may differ from these."]}, "run_times": {"this_property": ["r²SCAN single point with band energies, 2 runs (9 atoms, 80 k-points): 16 s (bands at 162 k-points) and 22 s (bands at 121 k-points) on 4 vCPUs (Intel Xeon).", "r²SCAN single point with band energies, 3 runs (9 atoms, 80 k-points): from 4 s (bands at 294 k-points) to 16 s (bands at 320 k-points) on 16 vCPUs, summing to 26 s.", "BoltzTraP2, band interpolation and Boltzmann transport (9 atoms, 6 bands, 537 irreducible k-points): 10 s on 4 vCPUs (Intel Xeon).", "Together these used 10 vCPU-minutes."]}}